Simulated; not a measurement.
{"formula": "Cs2U3HfO12", "space_group": "R-3m", "property": "orbital make-up of the electronic states", "method": {"name": "r²SCAN, with Löwdin's projections of the states", "program": "our DFT code", "known_error": "In our tests on 61 crystals, our DFT code and VASP agreed within 0.05 eV on a centre and 1 point on a share nine times in ten, but another choice of orbitals often changes a share by 10 to 60% of itself, and typically moves a centre by 0.1 eV, or by 0.3 for an early metal's d and 0.7 for a metal's p."}, "notes": ["Our DFT code projects the states on free atoms' orbitals, made orthogonal by Löwdin's method, and our own script averages over energy, so counts and shares are approximate.", "A shell's centre is the mean energy of the middle 80% of its filled states, over all its element's atoms, and its marks are the means around their 10% and 90% points. Its count includes its share of the bonds, so a formally empty shell has one too.", "What a shell has below the lowest energy that is counted, as in the 2s bands of N, O and F, is left out, so its count can be short.", "Energies are from the valence-band top, and states are counted down to −12 eV, or −17 for Cs 5p. A shell may have gaps between its marks, so its centre is a mean and needn't be a level. Weight in a distant band can pull a mark far out, and the centre too.", "In reality the 5f states of U are much changed by spin–orbit coupling and by correlation, which are left out, so their figures are only a rough guide.", "The shares of the highest filled and the lowest empty state are means over any states that are degenerate with them. Those within 0.3 eV can differ, since a flatter band nearby can outweigh that state.", "The rest of the states lies in shells that aren't named, such as most elements' outer s, or in no orbital, as between the atoms. Most metals' empty p shells aren't projected on, so their neighbours' counts and shares take in part of that weight.", "The empty d shell of Cs isn't projected on, so the other atoms' shares take in part of that weight.", "The d shell of U is wide enough to take in part of the neighbours' states, so its weight in the filled states can be too high.", "These states are calculated without spin–orbit coupling, which would split Cs 5p and Hf 5d.", "The remaining notes are on the crystal's structure and ground state.", "Where empty 5f levels set the gap, that in r²SCAN can be far narrower than a hybrid functional's, and we haven't tested it against measurement.", "With spin–orbit coupling a gap in r²SCAN is usually too narrow, so it needn't be nearer the real one than the gap without."], "structure": {"cell": {"a": 7.924, "c": 18.533}, "sites": [["Cs", "6c", 0, 0, 0.3735], ["U", "9d", 0.5, 0, 0.5], ["Hf", "3a", 0, 0, 0], ["O", "18h", 0.1247, 0.8753, 0.9367], ["O", "18h", 0.1272, 0.8728, 0.1905]], "relaxed_in": "r²SCAN", "starting_structure": "a calculated one from the Alexandria database"}, "values": {"filled_shells": {"Cs 5p": {"electrons_per_atom": 6.0, "centre_eV": -6.78, "lower_mark_eV": -6.9, "upper_mark_eV": -6.7}, "U 6d": {"electrons_per_atom": 1.7, "centre_eV": -3.2, "lower_mark_eV": -4.2, "upper_mark_eV": -1.8}, "U 5f": {"electrons_per_atom": 2.4, "centre_eV": -1.93, "lower_mark_eV": -3.0, "upper_mark_eV": -0.6}, "Hf 5d": {"electrons_per_atom": 1.6, "centre_eV": -3.18, "lower_mark_eV": -4.3, "upper_mark_eV": -1.6}, "O 2p": {"electrons_per_atom": 4.6, "centre_eV": -2.09, "lower_mark_eV": -3.8, "upper_mark_eV": -0.5}}, "shares_within_0.3_eV_of_the_valence_band_top_percent": {"O 2p": 83, "U 5f": 9, "the rest": 7}, "shares_within_0.3_eV_of_the_conduction_band_bottom_percent": {"U 5f": 99}, "shares_of_the_highest_filled_state_percent": {"O 2p": 78, "U 5f": 11, "the rest": 11}, "shares_of_the_lowest_empty_state_percent": {"U 5f": 99}}, "ground_state": {"method": "r²SCAN", "program": "our DFT code", "energy_above_hull_meV_per_atom": 0, "magnetic_order": "none"}, "notes_on_the_results": {"notes": ["The highest energy at which Cs 5p holds most of the states is −6.64 eV, and the next band begins 2.00 eV above that."]}, "run_times": {"this_property": ["Our DFT code, r²SCAN single point with density of states (18 atoms, 4×4×4 k-mesh, 9×9×9 k-mesh for the density of states): 18 s on 16 vCPUs (AMD EPYC)."]}}